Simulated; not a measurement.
{"formula": "Zr4Ir7Ga6", "space_group": "Im-3m", "property": "electric field gradients and quadrupole couplings", "method": {"name": "r²SCAN", "program": "dft", "known_error": "These runs use the DFT code's usual PAW data, as the ground state did."}, "notes": ["The gradients are for atoms at rest. Vzz is the tensor's principal value of largest size. A coupling is the size of eQVzz/h, for the isotope's tabulated quadrupole moment Q (Stone, IAEA, INDC(NDS)-0833, 2021). A site's number counts its element's sites in the structure's order.", "Spin–orbit coupling is left out, which can move the gradients at and beside Ir. In our tests it moved some heavy elements' by next to nothing, and Bi's in Bi₂Se₃ by over half.", "The gradients are those of the magnetic state, whose order, uneven filling of the orbitals or slight distortion can give a site a gradient or an asymmetry that the structure's symmetry forbids. Where it makes a site's atoms differ, the largest is given. An NQR line leaves out the hyperfine field of that order, which would split it."], "caution": "Some of these results are doubtful; see the notes after them.", "structure": {"cell": {"a": 8.179}, "sites": [["Zr", "8c", 0.25, 0.25, 0.25], ["Ir", "2a", 0, 0, 0], ["Ir", "12d", 0.25, 0, 0.5], ["Ga", "12e", 0.3078, 0, 0]], "relaxed_in": "r²SCAN", "starting_structure": "a calculated one from the Alexandria database"}, "values": {"sites": {"Zr": {"Vzz_1e21_V_per_m2": 15.4, "asymmetry": 0.0, "isotope": "91Zr", "quadrupole_coupling_size_MHz": 65.4, "highest_NQR_line_MHz": 19.6}, "Ir1": {"Vzz_1e21_V_per_m2": 0.0}, "Ir2": {"Vzz_1e21_V_per_m2": 6.43, "asymmetry": 0.0, "Vzz_axis": "along ⟨100⟩", "isotope": "191Ir", "quadrupole_coupling_size_MHz": 127, "highest_NQR_line_MHz": 63.4}, "Ga": {"Vzz_1e21_V_per_m2": -2.7, "asymmetry": 0.0, "isotope": "69Ga", "quadrupole_coupling_size_MHz": 11.2, "highest_NQR_line_MHz": 5.59}}}, "ground_state": {"method": "r²SCAN", "program": "dft", "energy_above_hull_meV_per_atom": 5, "magnetic_order": "ferromagnetic", "kind_of_order_is_decided_in_this_method": false}, "notes_on_the_results": {"notes": ["By Löwdin's projections in the DFT code, Ir2's d orbitals hold 7.98 electrons, and dxy + dx²−y² − (dxz + dyz)/2 − dz² is +0.13, with z along the axis of Vzz. These counts move charge from anions to cations, so they compare only between sites with like neighbours, and to about 0.03 electron. A positive imbalance makes Vzz more positive, but uneven p orbitals, which aren't counted, often outweigh it.", "The gradient at Ir2 is less sure than the known error says.", "At Zr and Ga, a coarser mesh of k-points may change the gradient by up to a quarter, or by 0.04 × 10²¹ V/m² where it is small.", "The remaining notes are on the crystal's structure and ground state.", "The magnetic order is undecided, since the lowest states are too close to rank with confidence. DFT often gives a metal weak moments that the real one lacks, so this one's may not be real.", "The moments vanish in a run with spin–orbit coupling, so the magnetic order that is given may exist only without it."]}, "run_times": {"this_property": ["r²SCAN single point with electric field gradients (17 atoms, 9×9×9 k-mesh, spin-polarised): 3.6 min on 4 vCPUs (Intel Xeon).", "r²SCAN single point with electric field gradients on a coarser k-mesh as a check (17 atoms, 7×7×7 k-mesh, spin-polarised): 2.2 min on 4 vCPUs (Intel Xeon).", "r²SCAN single point (17 atoms, 7×7×7 k-mesh, spin-polarised): 25 s on 16 vCPUs (AMD EPYC).", "Together these used 30 vCPU-minutes."]}}